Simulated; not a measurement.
{"formula": "FrCuNiF6", "space_group": "Imma", "property": "magnetocrystalline anisotropy and orbital moments", "method": {"name": "r²SCAN with spin–orbit coupling, by second variation with a local stand-in for r²SCAN's exchange–correlation kernel in the spins' response", "program": "dft", "known_error": "On 20 ferromagnetic metals in our tests, given their measured structures and orders, it had the measured easy direction for 15 and the anisotropy constant within a factor of two for 10, but another order can reverse its sign."}, "notes": ["The finest k-mesh has 1,440 points, with 150 empty bands and a smearing of 0.1 eV.", "An element's sites are numbered as they come in the structure.", "The remaining notes are on the crystal's structure and ground state.", "Nearly all the compounds of Fr from which the hull is built are copies of like elements' compounds, so a missing competing phase is likelier than usual.", "r²SCAN+U can choose the wrong magnetic order, or give one to a crystal that really has none."], "caution": "The crystal's structure or ground state is in some doubt; see the notes after the results.", "values": {"anisotropy_constant_MJ_per_m3": null}, "structure": {"cell": {"a": 7.246, "b": 7.199, "c": 10.295}, "sites": [["Fr", "4e", 0, 0.25, 0.6232], ["Cu", "4a", 0, 0, 0], ["Ni", "4c", 0.25, 0.25, 0.25], ["F", "4e", 0, 0.25, 0.3214], ["F", "4e", 0, 0.25, 0.9343], ["F", "16j", 0.1862, 0.0538, 0.123]], "relaxed_in": "r²SCAN+U (U = 2.4 eV on Ni)", "starting_structure": "a guess, made by putting other elements into another crystal's structure, with its cell estimated from like compounds, by learned potentials and a fit to DFT's volumes"}, "ground_state": {"method": "r²SCAN+U", "program": "dft", "energy_above_hull_meV_per_atom": 0, "magnetic_order": "ferrimagnetic"}, "notes_on_the_results": {"notes": ["None of the figures below is given as a value, since it is an oxide or a halide that comes out as a metal, which is often false and then spoils the anisotropy.", "Spin–orbit coupling is added to the collinear state by second variation. In r²SCAN the spin moments within atomic spheres are Cu −1.12, Ni 1.70, F1 0.09, F2 −0.17, F3 −0.06 μB. This calculation leaves out the U, so its moments and gap differ from the ground state's. The magnetic atoms are taken to be those of Cu and Ni.", "The easiest direction comes out as a. Spins along b cost 0.397 meV per magnetic atom more, and along c, the hardest, 0.454. The barrier between the first two is K = 0.95 MJ/m³, to within about 0.04 from the k-points and their smearing.", "Orbital moments within atomic spheres, in second variation, with the spins along a and then along b, and positive where parallel to the atom's spin: Cu 0.072 and 0.073; Ni 0.108 and 0.080; F1 0.004 and −0.002; F2 −0.003 and 0.000 μB.", "In the calculated order, spins are parallel out to 3.60 Å, and opposed in all of the Cu–Ni pairs at 3.63 Å. The real crystal's pattern can be another.", "The remaining notes are on the crystal's structure and ground state.", "The crystal comes out as a metal with its U, which suits insulators: a U favours moments, and an order of charges or orbitals that would open a gap can be missed."]}, "run_times": {"this_property": ["r²SCAN single point with force-theorem magnetic anisotropy, 2 runs (18 atoms, 180 k-points, spin-polarised): 75 s and 22 min (1,440-point k-mesh for the non-self-consistent bands) on 16 vCPUs (Intel Xeon).", "pymatgen, Ewald sums of magnetic dipoles: 1 s on 4 vCPUs (AMD EPYC).", "Together these used 6.3 vCPU-hours."]}}